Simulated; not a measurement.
{"formula": "PbSe3", "space_group": "Pnma", "property": "orbital make-up of the electronic states", "method": {"name": "r²SCAN+rVV10, with Löwdin's projections of the states", "program": "our DFT code", "known_error": "In our tests on 61 crystals, our DFT code and VASP agreed within 0.05 eV on a centre and 1 point on a share nine times in ten, but another choice of orbitals often changes a share by 10 to 60% of itself, and typically moves a centre by 0.1 eV, or by 0.3 for an early metal's d and 0.7 for a metal's p."}, "notes": ["Our DFT code projects the states on free atoms' orbitals, made orthogonal by Löwdin's method, and our own script averages over energy, so counts and shares are approximate.", "A shell's centre is the mean energy of the middle 80% of its filled states, over all its element's atoms, and its marks are the means around their 10% and 90% points. Its count includes its share of the bonds, so a formally empty shell has one too.", "Energies are from the Fermi level, and states are counted down to −17 eV. A shell may have gaps between its marks, so its centre is a mean and needn't be a level. Weight in a distant band can pull a mark far out, and the centre too.", "Densities of states are of both spins, and are converged to about 5%, except beside narrow peaks and in dips. Those at the Fermi level are averaged over about 0.1 eV, so beside a steep edge they take in its tail.", "The rest of the states lies in shells that aren't named, such as most elements' outer s, or in no orbital, as between the atoms.", "These states are calculated without spin–orbit coupling, which would split Pb 6p and Se 4p."], "caution": "The crystal's structure or ground state is in some doubt; see the notes after the results.", "values": {"filled_shells": {"Pb 6s": {"electrons_per_atom": 1.9, "centre_eV": -8.09, "lower_mark_eV": -10.1, "upper_mark_eV": -2.7}, "Pb 6p": {"electrons_per_atom": 1.6, "centre_eV": null, "lower_mark_eV": null, "upper_mark_eV": -1.7}, "Se 4p": {"electrons_per_atom": 4.2, "centre_eV": -3.55, "lower_mark_eV": -7.2, "upper_mark_eV": -1.3}}, "states_at_the_fermi_level_per_eV_per_atom": 0.013, "mean_states_per_eV_per_atom_in_ranges_from_the_fermi_level": {"−1.5 to 0 eV": 0.32, "−0.3 to 0 eV": 0.012, "0 to 0.3 eV": 0.16, "0 to 1.5 eV": 0.39}, "shares_at_the_fermi_level_percent": {"Se 4p": 61, "Pb 6p": 25, "Pb 6s": 3, "the rest": 11}, "states_at_the_fermi_level_per_eV_per_atom_of_its_element": {"Pb 6s": 0.002, "Pb 6p": 0.013, "Se 4p": 0.011}}, "structure": {"cell": {"a": 8.444, "b": 7.601, "c": 7.096}, "sites": [["Pb", "4c", 0.1224, 0.25, 0.0967], ["Se", "4c", 0.0488, 0.25, 0.5653], ["Se", "8d", 0.1367, 0.4931, 0.751]], "relaxed_in": "r²SCAN+rVV10", "starting_structure": "a calculated one from the Alexandria database"}, "ground_state": {"method": "r²SCAN+rVV10", "program": "our DFT code", "energy_above_hull_meV_per_atom": 99, "magnetic_order": "none"}, "notes_on_the_results": {"notes": ["Part of Pb 6p lies far down, among the s bands, which pull its lower mark down to −13.4 eV, and can pull its centre too, which comes out at −4.58 eV, so neither is given as a value.", "Within 1.5 eV of the Fermi level the density of states, per eV and atom and averaged over about 0.1 eV, is highest (0.68) at +0.95 eV. Within 1.5 eV of the Fermi level it is lowest (0.008) at −0.05 eV.", "The remaining notes are on the crystal's structure and ground state.", "The ground state's bands, in r²SCAN+rVV10, touch or overlap only slightly, and that functional can close a real gap.", "Spin–orbit coupling takes the ground state's density of states at the Fermi level from 0.01 to 0.06 per eV per atom."]}, "run_times": {"this_property": ["Our DFT code, r²SCAN+rVV10 single point with density of states (16 atoms, 4×4×4 k-mesh, 720-point k-mesh for the density of states): 58 s on 16 vCPUs (AMD EPYC)."]}}